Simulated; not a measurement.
{"formula": "Mo2Te3Se", "space_group": "Pm", "property": "relaxed structure and formation energy", "method": {"name": "r²SCAN+rVV10", "program": "dft", "known_error": "On layered crystals in our tests, it missed measured formation enthalpies by 0.08 eV per atom and volumes by 1.9% on average. Its competing phases and elements may have used any of our builds. Put on one zero, their energies agreed within 0.13 meV per atom in nine of ten, but about one magnetic run in fifty ended in another state."}, "notes": ["A learned potential took the relaxation's first steps, and DFT finished it. No distortion of lower symmetry was looked for, except any that an order of spins or orbitals brings, so the crystal may be unstable against one.", "The values with spin–orbit coupling rest on a further run, with no atom moved. All the others leave it out.", "The hull is built from a list of measured and predicted phases of these elements, in the same method. Most of those were relaxed by a learned potential and then loosely by DFT, which in a few left the potential's cell as it was.", "In our tests the cohesive energies of 22 transition metals missed by 0.4 eV per atom on average, and a compound carries its elements' errors in proportion.", "The states at the Fermi level are averaged over about 0.1 eV.", "A label such as Mo1 counts that element's sites, in the structure's order.", "The formation energy is relative to bcc Mo, trigonal Te and trigonal Se."], "structure": {"cell": {"a": 6.31, "b": 3.408, "c": 7.03, "beta": 90.84}, "sites": [["Mo", "1a", 0, 0, 0], ["Mo", "1b", 0.3602, 0.5, 0.0253], ["Te", "1a", 0.2647, 0, 0.3052], ["Te", "1a", 0.607, 0, 0.7964], ["Te", "1b", 0.7516, 0.5, 0.2257], ["Se", "1b", 0.0926, 0.5, 0.7542]], "relaxed_in": "r²SCAN+rVV10", "before_relaxation": {"source": "a calculated one from the Open Quantum Materials Database", "space_group": "Pm", "cell": {"a": 6.352, "b": 3.4, "c": 7.286, "beta": 91.03}, "sites": [["Mo", "1a", 0, 0, 0], ["Mo", "1b", 0.3616, 0.5, 0.0258], ["Te", "1a", 0.2639, 0, 0.2994], ["Te", "1a", 0.608, 0, 0.8032], ["Te", "1b", 0.7509, 0.5, 0.2196], ["Se", "1b", 0.095, 0.5, 0.7595]]}}, "values": {"formation_energy_eV_per_atom": -0.391, "energy_above_hull_meV_per_atom": 28, "cohesive_energy_eV_per_atom": 4.09, "band_gap_eV": 0.0, "states_at_fermi_level_per_eV_per_atom": 0.21, "unenhanced_sommerfeld_coefficient_mJ_per_K2_per_mol_of_atoms": 0.49, "density_g_per_cm3": 7.18, "volume_Å3_per_atom": 25.19, "magnetic_order": "none", "formation_energy_with_spin_orbit_eV_per_atom": -0.387, "band_gap_with_spin_orbit_eV": 0.0, "states_at_fermi_level_with_spin_orbit_per_eV_per_atom": 0.21, "dimensions_of_bonding": 2, "is_polar": true, "nearest_neighbours_Å": {"Mo–Se": 2.5, "Mo–Te": 2.68}, "neighbours": {"Mo1": "2 Se at 2.50 Å, 4 Te (1 at 2.70, 2 at 2.82 and 1 at 2.85 Å) and 2 Mo at 2.84 Å [MoSe₂Te₄ octahedron, angles 74 to 114°]", "Mo2": "1 Se at 2.53 Å, 5 Te (2 at 2.68, 1 at 2.82 and 2 at 2.83 Å) and 2 Mo at 2.84 Å [MoSeTe₅ octahedron, angles 74 to 114°]", "Te1": "3 Mo (2 at 2.68 and 1 at 2.70 Å)", "Te2": "3 Mo (2 at 2.83 and 1 at 2.85 Å)", "Te3": "3 Mo at 2.82 Å", "Se": "3 Mo (2 at 2.50 and 1 at 2.53 Å)"}, "lowest_mixture_of_other_formulas": [{"formula": "MoTe2", "space_group": "P6_3/mmc", "share_of_atoms": 0.75, "formation_energy_eV_per_atom": -0.306, "structure_is_from": "the Materials Project"}, {"formula": "MoSe2", "space_group": "R3m", "share_of_atoms": 0.25, "formation_energy_eV_per_atom": -0.754, "structure_is_from": "the Materials Project"}], "energy_above_that_mixture_meV_per_atom": 28}, "notes_on_the_results": {"notes": ["Through its 4 Te and 2 Se, Mo1 shares edges with 6 Mo. Through its 5 Te and 1 Se, Mo2 shares edges with 6 Mo.", "The strongest bonds, judged by their lengths, form layers, and the shortest contact between those is Te–Se at 3.76 Å.", "Another structure of this formula, one from the Materials Project in space group P3m1, lies 7 meV per atom below the crystal. That structure has a formation energy of −0.397 eV per atom and 24.3 Å³ per atom, and is listed with 6 atoms in its primitive cell. On its own mesh of k-points, that structure's gap is 0.7 eV in r²SCAN+rVV10 (a full calculation, which looks between those k-points, may find it up to 1 eV narrower, or closed).", "No lower state came from starting with parallel spins.", "It has no gap, as the valence and conduction bands overlap, by at least 0.39 eV.", "With spin–orbit coupling it has no gap, as the valence and conduction bands overlap by at least 0.38 eV. Without it there is none, as they overlap by at least 0.39 eV. The two overlaps come from different k-points, so a change in them needn't all be the coupling's."]}, "run_times": {"relaxation_and_ground_state": ["The learned potential PET-MAD, first guess at the structure, which DFT may not use (6 atoms): 16 s on 4 vCPUs (AMD EPYC).", "r²SCAN+rVV10 single point, 4 runs (6 atoms): from 12 s (216 k-points, light settings) to 25 s (216 k-points, spin-polarised, light settings) on 4 vCPUs (AMD EPYC), summing to 74 s.", "r²SCAN+rVV10 relaxation, 2 runs (6 atoms): 27 s (240 k-points, 9 steps) and 35 s (576 k-points, 8 steps) on 16 vCPUs (AMD EPYC).", "r²SCAN+rVV10 single point with band energies, 2 runs (6 atoms, 288 k-points): 13 s (bands at 411 k-points) and 29 s (bands at 1,368 k-points) on 16 vCPUs (AMD EPYC).", "r²SCAN+rVV10 single point with band energies (6 atoms, 288 k-points, bands at 14 k-points): 21 s on 4 vCPUs (AMD EPYC).", "r²SCAN+rVV10 single point with density of states (6 atoms, 150 k-points, 1,200-point k-mesh for the density of states): 11 s on 16 vCPUs (AMD EPYC).", "r²SCAN+rVV10+SOC single point with density of states (6 atoms, 150 k-points, 1,200-point k-mesh for the density of states): 43 s on 16 vCPUs (AMD EPYC).", "r²SCAN+rVV10+SOC single point with band energies (6 atoms, 150 k-points, bands at 14 k-points): 13 s on 16 vCPUs (AMD EPYC).", "Together these used 53 vCPU-minutes."]}}